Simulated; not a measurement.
{"formula": "ScIrAl5", "space_group": "P4/mmm", "property": "electric field gradients and quadrupole couplings", "method": {"name": "r²SCAN", "program": "dft", "known_error": "These runs use's own PAW data, which differ from the ground state's."}, "notes": ["The gradients are for atoms at rest. Vzz is the tensor's principal value of largest size. A coupling is the size of eQVzz/h, for the isotope's tabulated quadrupole moment Q (Stone, IAEA, INDC(NDS)-0833, 2021). A site's number counts its element's sites in the structure's order.", "Spin–orbit coupling is left out, which can move the gradients at and beside Ir. In our tests it moved some heavy elements' by next to nothing, and Bi's in Bi₂Se₃ by over half."], "caution": "Some of these results are doubtful; see the notes after them.", "values": {"sites": {"Sc": {"Vzz_1e21_V_per_m2": -0.59, "asymmetry": 0.0, "isotope": "45Sc", "quadrupole_coupling_size_MHz": 3.16, "highest_NQR_line_MHz": 0.677}, "Ir": {"Vzz_1e21_V_per_m2": 8.2, "asymmetry": 0.0, "Vzz_axis": "along c", "isotope": "191Ir", "quadrupole_coupling_size_MHz": 162, "highest_NQR_line_MHz": 80.9}, "Al1": {"Vzz_1e21_V_per_m2": 0.7, "asymmetry": 0.0, "isotope": "27Al", "quadrupole_coupling_size_MHz": 2.47, "highest_NQR_line_MHz": 0.74}, "Al2": {"Vzz_1e21_V_per_m2": 4.49, "asymmetry": 0.6, "isotope": "27Al", "quadrupole_coupling_size_MHz": 15.9, "highest_NQR_line_MHz": 4.5}}}, "structure": {"cell": {"a": 4.214, "c": 6.706}, "sites": [["Sc", "1a", 0, 0, 0], ["Ir", "1b", 0, 0, 0.5], ["Al", "1c", 0.5, 0.5, 0], ["Al", "4i", 0, 0.5, 0.2978]], "relaxed_in": "r²SCAN", "starting_structure": "a calculated one from the Open Quantum Materials Database"}, "ground_state": {"method": "r²SCAN", "program": "dft", "energy_above_hull_meV_per_atom": 7, "magnetic_order": "none"}, "notes_on_the_results": {"notes": ["By Löwdin's projections in the DFT code, Ir's d orbitals hold 8.25 electrons, and dxy + dx²−y² − (dxz + dyz)/2 − dz² is 0.00, with z along the axis of Vzz. These counts move charge from anions to cations, so they compare only between sites with like neighbours, and to about 0.03 electron. A positive imbalance makes Vzz more positive, but uneven p orbitals, which aren't counted, often outweigh it.", "The gradient at Ir is less sure than the known error says.", "At Sc, Al1 and Al2, a coarser mesh of k-points may change the gradient by up to a quarter, or by 0.04 × 10²¹ V/m² where it is small."]}, "run_times": {"this_property": ["r²SCAN single point with electric field gradients (7 atoms, 3,200 k-points): 18 s on 4 vCPUs (Intel Xeon).", "r²SCAN single point with electric field gradients on a coarser k-mesh as a check (7 atoms, 1,536 k-points): 14 s on 4 vCPUs (Intel Xeon).", "r²SCAN single point (7 atoms, 720 k-points): 9 s on 4 vCPUs (AMD EPYC).", "Together these used 2.7 vCPU-minutes."]}}